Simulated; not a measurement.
{"formula": "CaAg2F12", "space_group": "P-4m2", "property": "electric field gradients and quadrupole couplings", "method": {"name": "r²SCAN+rVV10", "program": "dft", "known_error": "In our tests on 74 crystals, 83 quadrupole couplings of various elements lay typically 10% from the measured ones, and within 25% four times in five, though small ones can be far off."}, "notes": ["The gradients are for atoms at rest. Vzz is the tensor's principal value of largest size. A coupling is the size of eQVzz/h, for the isotope's tabulated quadrupole moment Q (Stone, IAEA, INDC(NDS)-0833, 2021). A site's number counts its element's sites in the structure's order.", "The remaining notes are on the crystal's structure and ground state.", "In our tests on oxides and fluorides of Cu or Ag that is beyond divalent, the gap in r²SCAN+rVV10 was typically 45 to 65% narrower than HSE06's, which may itself be too wide."], "structure": {"cell": {"a": 5.955, "c": 6.345}, "sites": [["Ag", "2g", 0, 0.5, 0.242], ["Ca", "1a", 0, 0, 0], ["F", "2g", 0, 0.5, 0.5366], ["F", "2g", 0, 0.5, 0.9432], ["F", "8l", 0.2092, 0.2594, 0.2301]], "relaxed_in": "r²SCAN+rVV10", "starting_structure": "a guess, made by putting other elements into another crystal's structure, and relaxing or resizing it with learned potentials"}, "values": {"sites": {"Ag": {"Vzz_1e21_V_per_m2": -4.06, "asymmetry": 0.4}, "Ca": {"Vzz_1e21_V_per_m2": -0.45, "asymmetry": 0.0, "Vzz_axis": "along c", "isotope": "43Ca", "quadrupole_coupling_size_MHz": 0.443, "highest_NQR_line_MHz": 0.095}, "F1": {"Vzz_1e21_V_per_m2": 34.4, "asymmetry": 0.01}, "F2": {"Vzz_1e21_V_per_m2": 27.5, "asymmetry": 0.18}, "F3": {"Vzz_1e21_V_per_m2": 28.4, "asymmetry": 0.15}}}, "ground_state": {"method": "r²SCAN+rVV10", "program": "dft", "energy_above_hull_meV_per_atom": 55, "magnetic_order": "none"}, "run_times": {"this_property": ["r²SCAN+rVV10 single point with electric field gradients (15 atoms, 192 k-points): 24 s on 4 vCPUs (AMD EPYC)."]}}